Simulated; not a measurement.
{"formula": "AlP", "space_group": "F-43m", "property": "the elastic constants, and the bulk, shear and Young's moduli", "method": {"name": "small strains, starting from the crystal as relaxed in revTPSS", "program": "VASP 6.6.1", "run_in": "revTPSS", "as_run": ["VASP strained the relaxed crystal, in revTPSS."], "in_general": "The cell is strained slightly along each independent direction, its atoms are relaxed, and the elastic constants are read from the stresses, in the ground state's own method and magnetic order. The moduli are Hill's means for a dense polycrystal at 0 K. They say how a perfect crystal gives at first, and nothing of when it yields or breaks. Our DFT code, VASP or ABINIT gives the forces and stresses, and our own scripts fit the constants to them. Outside our DFT code they also relax the atoms, and they correct VASP's stress for its cutoff."}, "notes": ["VASP strained the relaxed crystal, in revTPSS."], "values": {"bulk_modulus_in_GPa": 87, "shear_modulus_in_GPa": 47, "Young's_modulus_in_GPa": 120}, "structure": {"cell": {"a": 5.484}, "sites": [["Al", "4a", 0, 0, 0], ["P", "4c", 0.25, 0.25, 0.25]], "relaxed_in": "revTPSS", "starting_structure": "a measured one from the Crystallography Open Database"}, "notes_on_the_results": {"notes": ["Elastic constants in GPa (atoms relaxed under strains of about 1%): C₁₁ = 129, C₁₂ = 65.5, C₄₄ = 61.8.", "A polycrystal, by Hill's mean: bulk modulus 86.5 GPa, shear modulus 47.2 GPa, Young's modulus 120 GPa, Poisson's ratio 0.27."]}, "run_times": {"this_calculation": ["The learned potential PET-OMat, finite-difference Hessian to precondition DFT's relaxation, 2 runs (2 atoms): 11 s each on 4 vCPUs (AMD EPYC).", "VASP, revTPSS relaxation in a fixed cell for the elastic constants, 2 runs (2 atoms, 432 k-points, 2 steps): 33 to 56 s each on 4 vCPUs (AMD EPYC).", "Together these used 7.4 vCPU-minutes."]}}